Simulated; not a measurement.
{"formula": "NbCr2", "space_group": "Fd-3m", "property": "the elastic constants, and the bulk, shear and Young's moduli", "method": {"name": "small strains, starting from the crystal as relaxed in vdW-DF2", "program": "VASP 6.6.1", "run_in": "vdW-DF2", "as_run": ["VASP strained the relaxed crystal, in vdW-DF2."], "in_general": "The cell is strained slightly along each independent direction, its atoms are relaxed, and the elastic constants are read from the stresses, in the ground state's own method and magnetic order. The moduli are Hill's means for a dense polycrystal at 0 K. They say how a perfect crystal gives at first, and nothing of when it yields or breaks. Our DFT code, VASP or ABINIT gives the forces and stresses, and our own scripts fit the constants to them. Outside our DFT code they also relax the atoms, and they correct VASP's stress for its cutoff."}, "notes": ["VASP strained the relaxed crystal, in vdW-DF2."], "values": {"bulk_modulus_in_GPa": 205, "shear_modulus_in_GPa": 49, "Young's_modulus_in_GPa": 136}, "structure": {"origin_choice": 2, "cell": {"a": 7.063}, "sites": [["Nb", "8a", 0.125, 0.125, 0.125], ["Cr", "16d", 0.5, 0.5, 0.5]], "relaxed_in": "vdW-DF2", "starting_structure": "a measured one from the Crystallography Open Database"}, "notes_on_the_results": {"notes": ["Elastic constants in GPa (atoms relaxed under strains of about 2%): C₁₁ = 258, C₁₂ = 178, C₄₄ = 55.7.", "A polycrystal, by Hill's mean: bulk modulus 205 GPa, shear modulus 48.8 GPa, Young's modulus 136 GPa, Poisson's ratio 0.39."]}, "run_times": {"this_calculation": ["The learned potential PET-OMat, finite-difference Hessian to precondition DFT's relaxation, 2 runs (6 atoms): 8 s each on 4 vCPUs (AMD EPYC).", "VASP, vdW-DF2 relaxation in a fixed cell for the elastic constants, 2 runs (6 atoms, 14×14×14 k-mesh, 2 steps): 7.0 to 10 min each on 16 vCPUs.", "Together these used 4.6 vCPU-hours."]}}